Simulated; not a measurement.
{"formula": "Ba6SbP3", "space_group": "P2_1/m", "property": "effective masses", "method": {"name": "r²SCAN+rVV10 without spin–orbit coupling or phonons, as the bare bands' conductivity masses, averaged over each edge's carriers at 300 K", "program": "The DFT code and BoltzTraP2 26.3.1", "known_error": "In our tests against HSE06 with spin–orbit coupling, r²SCAN's mean masses were 8% off for the electrons of 12 semiconductors and 13% off for the holes of nine, which were mostly too light."}, "notes": ["A carrier's mass is the harmonic mean over directions.", "The distance to the next band is the least at one k-point, among the states within 0.1 eV of the edge.", "Spin–orbit coupling on its heavy atoms can change the masses markedly.", "The remaining notes are on the crystal's structure and ground state.", "Without spin–orbit coupling, a narrow gap in r²SCAN+rVV10 of a compound of Sb, Te, Hg or Tl can be too wide as well as too narrow."], "values": {"electron_mass_mₑ": 0.59, "electron_masses_by_direction_mₑ": {"along b": 0.36, "along [101]": 0.69, "along [10−1]": 1.2}, "electron_density_of_states_mass_mₑ": 0.61, "effective_density_of_conduction_states_at_300_K_per_cm3": 1.2e+19, "conduction_bottom_at": "Γ", "distance_to_the_next_conduction_band_eV": 0.15, "hole_mass_mₑ": 0.55, "hole_masses_by_direction_mₑ": {"along b": 0.22, "at 17° from the normal to the ab plane": 1.8, "at 17° from a": 2.8}, "hole_density_of_states_mass_mₑ": 0.86, "effective_density_of_valence_states_at_300_K_per_cm3": 2e+19, "valence_top_at": "Γ", "distance_to_the_next_valence_band_eV": 0.11}, "structure": {"cell": {"a": 12.9, "b": 4.836, "c": 13.345, "beta": 107.23}, "sites": [["Ba", "2e", 0.0307, 0.25, 0.398], ["Ba", "2e", 0.103, 0.25, 0.9432], ["Ba", "2e", 0.3789, 0.25, 0.5447], ["Ba", "2e", 0.58, 0.25, 0.9104], ["Ba", "2e", 0.6998, 0.25, 0.242], ["Ba", "2e", 0.7778, 0.25, 0.7271], ["Sb", "2e", 0.4408, 0.25, 0.3008], ["P", "2e", 0.0466, 0.25, 0.1693], ["P", "2e", 0.3376, 0.25, 0.912], ["P", "2e", 0.816, 0.25, 0.4945]], "relaxed_in": "r²SCAN+rVV10", "starting_structure": "a calculated one from the Alexandria database"}, "ground_state": {"method": "r²SCAN+rVV10", "program": "dft", "energy_above_hull_meV_per_atom": 17, "magnetic_order": "none"}, "run_times": {"this_property": ["r²SCAN+rVV10 single point with band energies, 6 runs (20 atoms, 36 k-points): from 14 s (bands at 25 k-points) to 1.7 min (bands at 254 k-points) on 16 vCPUs (AMD EPYC), summing to 7.1 min.", "BoltzTraP2, band interpolation and Boltzmann transport (20 atoms, 7 bands, 618 irreducible k-points): 15 s on 4 vCPUs (AMD EPYC).", "Together these used 1.9 vCPU-hours."]}}